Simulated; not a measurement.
{"formula": "In6GaSn5", "space_group": "Immm", "property": "plasma frequency and Fermi velocity", "method": {"name": "r²SCAN", "program": "The DFT code and BoltzTraP2 26.3.1", "known_error": "In our tests on 28 metals, its plasma frequencies missed the measured ones by 13% in the median and were mostly too high, most of all in the magnets Fe and FeSn, at 1.7 and 2.6 times the measured."}, "notes": ["BoltzTraP2 interpolated the bands from 6336 irreducible k-points. The sums over the Fermi surface are at 300 K, without spin–orbit coupling. The plasma frequency is Drude's, unscreened. All electrons are taken to have one mean free path λ, which isn't calculated. Correlations that make electrons heavier are left out.", "The remaining notes are on the crystal's structure and ground state.", "r²SCAN puts grey tin, the reference for Sn, about 0.1 eV per atom too far below white tin, the metal (against the real difference in Mehl et al., arXiv:2010.07168). So a metal's formation energy can be about 0.1 eV too high for each Sn atom, as our fit to measured intermetallics also finds, with a wide scatter. That changes its energy above the hull only where elemental Sn is a competing phase."], "caution": "The crystal's structure or ground state is in some doubt; see the notes after the results.", "structure": {"cell": {"a": 4.418, "b": 8.6, "c": 16.888}, "sites": [["In", "4g", 0, 0.2178, 0], ["In", "8l", 0, 0.2942, 0.3503], ["Ga", "2b", 0, 0.5, 0.5], ["Sn", "2c", 0.5, 0.5, 0], ["Sn", "4i", 0, 0, 0.2349], ["Sn", "4j", 0.5, 0, 0.366]], "relaxed_in": "r²SCAN", "starting_structure": "a calculated one from the Alexandria database"}, "values": {"plasma_frequency_eV": 5.93, "rms_fermi_velocity_1e5_m_per_s": 9.28, "resistivity_times_mean_free_path_1e-16_ohm_m2": 13.8, "lowest_plasma_frequency_eV": 5.46, "highest_plasma_frequency_eV": 6.66, "resistivity_times_mean_free_path_along_best_axis_1e-16_ohm_m2": 11.1, "resistivity_times_mean_free_path_along_worst_axis_1e-16_ohm_m2": 15.7}, "ground_state": {"method": "r²SCAN", "program": "dft", "energy_above_hull_meV_per_atom": 94, "magnetic_order": "none"}, "notes_on_the_results": {"notes": ["The plasma frequency is 6.66 eV along a, 5.59 along c and 5.46 along b, with a root mean square of 5.93. On their own k-mesh, these sums have 0.42 states per eV and atom at the Fermi level.", "The resistivity times λ is 11.1 × 10⁻¹⁶ Ω m² along a, 15.6 along c and 15.7 along b, with a harmonic mean of 13.8.", "The remaining notes are on the crystal's structure and ground state.", "The crystal's relaxation moved far from the starting structure."]}, "run_times": {"this_property": ["r²SCAN single point with band energies, 15 runs (12 atoms, 135 k-points): from 10 s (bands at 60 k-points) to 78 s (bands at 1,584 k-points) on 16 vCPUs, summing to 9.8 min.", "BoltzTraP2, band interpolation and Boltzmann transport, 5 runs (12 atoms): from 8 s (9 bands, 60 irreducible k-points) to 52 s (10 bands, 2,349 irreducible k-points) on 4 vCPUs, summing to 1.7 min.", "BoltzTraP2, band interpolation and Boltzmann transport (12 atoms, 10 bands, 6,336 irreducible k-points): 2.3 min on 32 vCPUs (Intel Xeon).", "Together these used 3.9 vCPU-hours."]}}